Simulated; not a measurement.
{"formula": "Rb3TlTh2S6", "space_group": "C2/m", "property": "orbital make-up of the electronic states", "method": {"name": "r²SCAN+rVV10, with Löwdin's projections of the states", "program": "our DFT code", "known_error": "In our tests on 61 crystals, our DFT code and VASP agreed within 0.05 eV on a centre and 1 point on a share nine times in ten, but another choice of orbitals often changes a share by 10 to 60% of itself, and typically moves a centre by 0.1 eV, or by 0.3 for an early metal's d and 0.7 for a metal's p."}, "notes": ["Our DFT code projects the states on free atoms' orbitals, made orthogonal by Löwdin's method, and our own script averages over energy, so counts and shares are approximate.", "A shell's centre is the mean energy of the middle 80% of its filled states, over all its element's atoms, and its marks are the means around their 10% and 90% points. Its count includes its share of the bonds, so a formally empty shell has one too.", "Energies are from the valence-band top, and states are counted down to −12 eV, or −17 for Rb 4p, Tl 6s, Tl 6p, Th 6d and S 3p. A shell may have gaps between its marks, so its centre is a mean and needn't be a level. Weight in a distant band can pull a mark far out, and the centre too.", "The shares of the highest filled and the lowest empty state are means over any states that are degenerate with them. Those within 0.3 eV can differ, since a flatter band nearby can outweigh that state.", "In reality the 5f states of Th are much changed by spin–orbit coupling and by correlation, which are left out, so their figures are only a rough guide.", "The rest of the states lies in shells that aren't named, such as most elements' outer s, or in no orbital, as between the atoms. Most metals' empty p shells aren't projected on, so their neighbours' counts and shares take in part of that weight.", "The d shell of Th is wide enough to take in part of the neighbours' states, so its weight in the filled states can be too high.", "The f shell of Th is empty in the free atom, so its count is mixed in from other states, and its weight in the filled states depends much on the projection.", "r²SCAN puts the empty f levels of Th too low, so their share of the lowest empty states can be too high.", "These states are calculated without spin–orbit coupling, which would split Rb 4p, Th 5f, Th 6d and Tl 6p.", "The remaining notes are on the crystal's structure and ground state.", "The gap in r²SCAN+rVV10 is typically 20 to 30% too narrow, by our tests."], "values": {"filled_shells": {"Rb 4p": {"electrons_per_atom": 6.0, "centre_eV": -10.83, "lower_mark_eV": -11.4, "upper_mark_eV": -10.1}, "Tl 6s": {"electrons_per_atom": 1.9, "centre_eV": -3.8, "lower_mark_eV": -5.0, "upper_mark_eV": -0.3}, "Tl 6p": {"electrons_per_atom": 1.0, "centre_eV": null, "lower_mark_eV": null, "upper_mark_eV": -1.4}, "Th 6d": {"electrons_per_atom": 2.2, "centre_eV": null, "lower_mark_eV": null, "upper_mark_eV": -1.3}, "Th 5f": {"electrons_per_atom": 0.6, "centre_eV": -1.72, "lower_mark_eV": -4.7, "upper_mark_eV": -0.9}, "S 3p": {"electrons_per_atom": 4.8, "centre_eV": -2.05, "lower_mark_eV": -3.3, "upper_mark_eV": -1.0}}, "shares_within_0.3_eV_of_the_valence_band_top_percent": {"S 3p": 61, "Tl 6s": 22, "Th 6d": 9, "Th 5f": 3, "the rest": 5}, "shares_within_0.3_eV_of_the_conduction_band_bottom_percent": {"Th 6d": 60, "Th 5f": 11, "S 3p": 9, "Tl 6p": 1, "the rest": 20}, "shares_of_the_highest_filled_state_percent": {"S 3p": 62, "Tl 6s": 22, "Th 6d": 8, "Th 5f": 4, "the rest": 3}, "shares_of_the_lowest_empty_state_percent": {"Th 6d": 63, "S 3p": 8, "Th 5f": 5, "the rest": 24}}, "structure": {"cell": {"a": 19.424, "b": 4.252, "c": 9.165, "beta": 104.87}, "sites": [["Rb", "2a", 0, 0, 0], ["Rb", "4i", 0.3491, 0, 0.6647], ["Tl", "2c", 0, 0, 0.5], ["Th", "4i", 0.3332, 0, 0.1702], ["S", "4i", 0.1753, 0, 0.6361], ["S", "4i", 0.1791, 0, 0.0488], ["S", "4i", 0.4728, 0, 0.2393]], "relaxed_in": "r²SCAN+rVV10", "starting_structure": "a calculated one from the Alexandria database"}, "ground_state": {"method": "r²SCAN+rVV10", "program": "our DFT code", "energy_above_hull_meV_per_atom": 31, "magnetic_order": "none"}, "notes_on_the_results": {"notes": ["Part of Tl 6p lies far down, among the s bands, which pull its lower mark down to −11.5 eV, and can pull its centre too, which comes out at −3.53 eV, so neither is given as a value.", "Part of Th 6d lies far down, among the s bands, which pull its lower mark down to −11.9 eV, and can pull its centre too, which comes out at −3.79 eV, so neither is given as a value.", "The highest energy at which Rb 4p holds most of the states is −9.82 eV, with no empty range between that and the next filled states."]}, "run_times": {"this_property": ["Our DFT code, r²SCAN+rVV10 single point with density of states (12 atoms, 108 k-points, 1,372-point k-mesh for the density of states): 1.8 min on 16 vCPUs (Intel Xeon)."]}}